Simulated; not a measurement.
{"formula": "CaY2ZrO6", "space_group": "R3", "property": "point defect", "of": {"defect": "Nb on Zr's site"}, "method": {"name": "HSE06 supercell at one k-point, with the atoms held where r²SCAN left them after a search in PBEsol, and corrected for its size", "program": "VASP 6.6.1, with our DFT code for the band gap and the permittivities, and pydefect 0.10.1 for the correction"}, "notes": ["Charges from +1 to −3 were calculated, in a supercell of 60 atoms whose images lie 10.0 Å apart. There, at one mean-value k-point, away from Γ, VASP relaxed 21 defect structures with PBEsol, and then, with r²SCAN, the best at each charge that the defect held. A relaxation stops, often at its first step in the second functional, once it is predicted to gain under 4 meV more in the first or 8 meV in the second, and that gain is counted. One that runs out of steps may have up to 50 meV left. The size correction (after Kumagai and Oba) uses a static permittivity of 14.8 to 15.3 by axis.", "VASP then ran HSE06 on five of the defect's structures and on the perfect cell, with the atoms held. Those are the states that were stable in r²SCAN or might become so, with any other spin that lay lowest in PBEsol but that neither of the two could hold, and the hybrid hasn't tested any other charge. The valence-band top is the perfect cell's highest level, moved by r²SCAN's step from its k-point to the true top, and the gap of 6.2 eV is HSE06's by our DFT code.", "Where Nb has a partly filled d or f shell, its levels are less sure, since its structures and spins come from semilocal functionals, and a hybrid too can misplace such a shell.", "Each charge's spin was chosen at a k-point that splits degenerate levels, and in PBEsol unless another came close there, so a higher one may be the true one. Only the nearest neighbours are listed, so longer bonds may be left out.", "The remaining notes are on the crystal's structure and ground state.", "The gap in r²SCAN is typically 20 to 30% too narrow, by our tests."], "caution": "Some of these results are doubtful; see the notes after them.", "structure": {"cell": {"a": 5.707, "c": 14.949}, "sites": [["Ca", "3a", 0, 0, 0], ["Y", "3a", 0, 0, 0.2188], ["Y", "3a", 0, 0, 0.7207], ["Zr", "3a", 0, 0, 0.5086], ["O", "9b", 0.01, 0.3697, 0.7807], ["O", "9b", 0.0586, 0.6748, 0.2741]], "relaxed_in": "r²SCAN", "starting_structure": "a calculated one from the Alexandria database"}, "values": {"host_band_gap_eV": 6.23, "stable_charges": [1, 0, -1, -2], "transition_levels": [{"charges": "+1/0", "above_valence_band_eV": 4.32, "below_conduction_band_eV": 1.91}, {"charges": "0/-1", "above_valence_band_eV": 4.96, "below_conduction_band_eV": 1.27}, {"charges": "-1/-2", "above_valence_band_eV": 5.55, "below_conduction_band_eV": 0.68}]}, "ground_state": {"method": "r²SCAN", "program": "our DFT code", "energy_above_hull_meV_per_atom": 43, "magnetic_order": "none"}, "notes_on_the_results": {"notes": ["As the Fermi level rises through the gap, the defect's charge goes from +1 to 0, then −1, then −2. (+1/0) lies 4.32 eV above the valence-band top and 1.91 eV below the conduction-band bottom. (0/−1) lies 4.96 eV above the valence-band top and 1.27 eV below the conduction-band bottom. (−1/−2) lies 5.55 eV above the valence-band top and 0.68 eV below the conduction-band bottom.", "Counting from the valence-band top, the study from r²SCAN's energies, in the same gap, has (+1/0) at 4.44 eV; (0/−1) at 4.98 eV; (−1/−2) at 5.47 eV.", "At a charge of +1, it has 6 O at 1.97 to 2.10 Å, where Zr had 6 O at 2.08 to 2.17 Å. At a charge of 0, with one unpaired electron and 86% of the atoms' spin on one Nb, it has 6 O at 1.99 to 2.18 Å, where Zr had 6 O at 2.08 to 2.17 Å. At a charge of −1, with two unpaired electrons and 89% of the atoms' spin on one Nb, it has 6 O at 2.13 to 2.26 Å, where Zr had 6 O at 2.08 to 2.17 Å. At a charge of −2, with three unpaired electrons and 86% of the atoms' spin on one Nb, it has 6 O at 2.26 to 2.29 Å, where Zr had 6 O at 2.08 to 2.17 Å.", "HSE06 often makes so wide a gap too narrow, by a few tenths of an eV or, in the widest, by over 2 eV, so levels may lie further from one edge or both than is given, and one just inside the true gap may be missed."], "on_the_method": {"known_error": "Twenty donors' levels were 0.13 eV from measured ones on average, but the eight deeper than 0.1 eV were 0.3 off and the worst 1.2."}}, "run_times": {"this_property": ["Our DFT code, r²SCAN single point (10 atoms, 4×4×4 k-mesh): 6 s on 4 vCPUs (AMD EPYC).", "Our DFT code, HSE06 single point with band energies (10 atoms, 50 k-points, bands at 6 k-points): 74 s on 16 vCPUs (AMD EPYC).", "Our DFT code, r²SCAN single point with band energies (10 atoms, 5×5×5 k-mesh, bands at 4 k-points): 5 s on 4 vCPUs (AMD EPYC).", "Our DFT code, r²SCAN DFPT Γ-point phonons, permittivity and Born charges with their ground state (10 atoms, 4×4×4 k-mesh, further k-points of its own for the field's response): 19 s on 16 vCPUs (AMD EPYC).", "pydefect, finite-size charge corrections, 26 runs: 2 to 3 s each on 4 vCPUs, summing to 56 s.", "Its runs, timed or not, include those on the perfect crystal, and the semilocal search for the defect's structures."]}}